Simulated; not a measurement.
{"formula": "InTaSe2", "space_group": "P-6m2", "property": "Bader charges", "method": {"name": "r²SCAN, with Bader's analysis of the density", "program": "our DFT code", "known_error": "In our tests on over 100 crystals, our DFT code's and VASP's mean charges of an element differed by 0.01 e in the median, and by about 0.3 e at most, in perchlorates, where our DFT code's match a calculation with all the electrons."}, "notes": ["A Bader charge is not an oxidation state: in a salt it's usually smaller, and in an alloy it also counts how the atoms share the space.", "Our own script averages the atoms' charges, and gives any maximum of the density on a bond between two like atoms of a non-metal or metalloid to those atoms.", "Electrons between the atoms, as in an electride, count as an atom's unless the density has a maximum there.", "The values leave out spin–orbit coupling.", "The remaining notes are on the crystal's structure and ground state.", "A crystal with this formula and space group has been made, but this one began from another, predicted structure, and needn't have the same arrangement of atoms."], "values": {"mean_charges_e": {"In": 0.42, "Ta": 1.5, "Se": -0.96}, "mean_basin_volumes_Å3": {"In": 26.9, "Ta": 14.4, "Se": 24.8}}, "structure": {"cell": {"a": 3.461, "c": 8.775}, "sites": [["In", "1a", 0, 0, 0], ["Ta", "1b", 0, 0, 0.5], ["Se", "2h", "1/3", "2/3", 0.3103]], "relaxed_in": "r²SCAN", "starting_structure": "a calculated one from the Materials Project"}, "ground_state": {"method": "r²SCAN", "program": "our DFT code", "energy_above_hull_meV_per_atom": 24, "magnetic_order": "none"}, "notes_on_the_results": {"notes": ["The remaining notes are on the crystal's structure and ground state.", "The crystal lies 24 meV per atom above another structure of this formula, one from the Materials Project in space group P-6m2 too but with its atoms arranged differently."]}, "run_times": {"this_property": ["Our DFT code, r²SCAN single point with Bader charges (4 atoms, 2,888 k-points): 39 s on 4 vCPUs (Intel Xeon)."]}}